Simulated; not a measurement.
{"formula": "ZnMoF6", "space_group": "P-31c", "property": "a calculation that gave no result", "of": {"calculation": "magnetocrystalline anisotropy", "settings": {"functional": "r2SCAN", "self-consistent": false}}, "method": {"name": "magnetocrystalline anisotropy, for the crystal as relaxed in r²SCAN+U (U = 2.7 eV on Mo)", "program": "dft"}, "notes": ["The remaining notes are on the crystal's structure and ground state.", "The gap in r²SCAN+U may be too narrow, but a U on Mo or W can also open a gap in a crystal that is really a metal.", "r²SCAN+U can choose the wrong magnetic order, or give one to a crystal that really has none."], "caution": "The crystal's structure or ground state is in some doubt; see the notes after the results.", "structure": {"cell": {"a": 4.979, "c": 9.565}, "sites": [["Zn", "2c", "1/3", "2/3", 0.25], ["Mo", "2b", 0, 0, 0], ["F", "12i", 0.0235, 0.3269, 0.1237]], "relaxed_in": "r²SCAN+U (U = 2.7 eV on Mo)", "starting_structure": "a calculated one from the Alexandria database"}, "ground_state": {"method": "r²SCAN+U", "program": "dft", "energy_above_hull_meV_per_atom": 6, "magnetic_order": "antiferromagnetic", "kind_of_order_is_decided_in_this_method": false}, "notes_on_the_results": {"notes": ["The anisotropy is not settled, since second variation couldn't be solved, and self-consistent runs alone aren't made for an order of so low a symmetry. The finest k-mesh has 54 points, with a smearing of 0.05 eV.", "The remaining notes are on the crystal's structure and ground state.", "The crystal lies 6 meV per atom above another structure of this formula, one from the Materials Project in space group R-3.", "The magnetic order is undecided, since the lowest states are too close to rank with confidence.", "The gap depends on the order: in r²SCAN+U and on the same k-points, another state, with a net moment of 2.0 μB per formula unit, has a gap that is 0.06 eV narrower."]}, "run_times": {"this_calculation": ["r²SCAN single point with force-theorem magnetic anisotropy, stopped by an error (32 atoms, 24 k-points, spin-polarised): 40 s on 16 vCPUs (AMD EPYC).", "r²SCAN single point, 2 runs (32 atoms, spin-polarised): 16 s (24 k-points) and 26 s (54 k-points) on 16 vCPUs (AMD EPYC).", "pymatgen, Ewald sums of magnetic dipoles: 1 s on 4 vCPUs (Intel Xeon).", "Together these used 22 vCPU-minutes."]}}